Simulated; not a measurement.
{"formula": "C14H18I2N2P2", "space_group": "P2_1", "property": "refractive index and optical absorption", "method": {"name": "r²SCAN+rVV10 by independent particles, moved to HSE06's gap, without excitons, local fields, phonons or spin–orbit coupling", "program": "dft", "known_error": "In our tests on three crystals of molecules or rare-gas atoms the refractive index was 6 to 9% too high, partly because their relaxed cells are denser than the measured ones."}, "notes": ["Local fields, which are strong in a molecule or a molecular ion, would lower the index most along its bonds, and can halve the birefringence. If p, d or f levels of I form a band edge, spin–orbit coupling mixes them, which can brighten a weak or forbidden transition, though not one that parity forbids, and can shrink the spread between polarisations.", "The onsets rest on HSE06's gap, which is too narrow in such crystals, and leave out excitons, which lower a real edge and so take back much of that error, or reverse it. In our two tests, that gap lay 0.3 and 0.4 eV above the measured edge of absorption.", "Coordinates of k are in the reciprocal axes of the conventional cell.", "The remaining notes are on the crystal's structure and ground state.", "In a crystal of molecules, the gap in r²SCAN+rVV10 was typically 35 to 45% narrower than by G₀W₀ in our tests.", "With spin–orbit coupling a gap in r²SCAN+rVV10 is usually too narrow, so it needn't be nearer the real one than the gap without."], "caution": "Some of these results are doubtful; see the notes after them.", "structure": {"cell": {"a": 7.321, "b": 8.836, "c": 13.45, "beta": 100.32}, "sites": [["C", "2a", 0.0116, 0, 0.1881], ["C", "2a", 0.022, 0.1479, 0.157], ["C", "2a", 0.0243, 0.4837, 0.535], ["C", "2a", 0.089, 0.6949, 0.9341], ["C", "2a", 0.11, 0.395, 0.8692], ["C", "2a", 0.1247, 0.2445, 0.8332], ["C", "2a", 0.2292, 0.1461, 0.4372], ["C", "2a", 0.2035, 0.594, 0.9932], ["C", "2a", 0.2184, 0.4418, 0.9627], ["C", "2a", 0.2402, 0.1427, 0.8921], ["C", "2a", 0.3355, 0.3345, 0.0204], ["C", "2a", 0.3431, 0.1885, 0.9859], ["C", "2a", 0.4251, 0.9188, 0.1989], ["C", "2a", 0.5022, 0.8972, 0.3824], ["H", "2a", 0.0361, 0.9703, 0.5449], ["H", "2a", 0.0808, 0.8114, 0.9581], ["H", "2a", 0.1028, 0.3825, 0.5611], ["H", "2a", 0.1155, 0.2278, 0.2015], ["H", "2a", 0.1343, 0.2426, 0.4252], ["H", "2a", 0.1179, 0.5815, 0.5449], ["H", "2a", 0.2556, 0.0287, 0.8645], ["H", "2a", 0.2912, 0.1377, 0.5172], ["H", "2a", 0.2852, 0.6298, 0.0646], ["H", "2a", 0.3385, 0.1633, 0.3932], ["H", "2a", 0.3119, 0.9365, 0.1355], ["H", "2a", 0.4182, 0.3674, 0.0926], ["H", "2a", 0.4334, 0.1075, 0.0308], ["H", "2a", 0.4428, 0.8772, 0.45], ["H", "2a", 0.4062, 0.4957, 0.6054], ["H", "2a", 0.4182, 0.2976, 0.6324], ["H", "2a", 0.4887, 0.8084, 0.1908], ["H", "2a", 0.4713, 0.5079, 0.8016], ["P", "2a", 0.0179, 0.2044, 0.7028], ["P", "2a", 0.1375, 0.9214, 0.3023], ["N", "2a", 0.1259, 0.0064, 0.4086], ["N", "2a", 0.3577, 0.9262, 0.2944], ["I", "2a", 0.2641, 0.5364, 0.2948], ["I", "2a", 0.3535, 0.8275, 0.6937]], "relaxed_in": "r²SCAN+rVV10", "starting_structure": "a measured one from the Crystallography Open Database"}, "values": {"refractive_index_at_long_wavelengths": 2.04, "electronic_permittivity": 4.14, "refractive_index_at_589_nm": 2.24, "refractive_index_at_589_nm_by_polarisation": {"at 15° from c": 1.91, "along b": 2.33, "at 26° from a": 2.44}, "birefringence_at_long_wavelengths": 0.324, "birefringence_at_589_nm": 0.533, "abbe_number": 4.1, "onset_of_direct_absorption_at_1_per_μm_eV": 2.8, "onset_above_band_gap_eV": 0.06, "onset_of_direct_absorption_at_10_per_μm_eV": 2.81, "direct_absorption_at_589_nm_per_μm": 0, "efficiency_of_an_ideal_solar_cell_0.5_μm_thick_by_direct_absorption_percent": 6.9}, "ground_state": {"method": "r²SCAN+rVV10", "program": "dft", "energy_above_hull_meV_per_atom": 170, "magnetic_order": "none"}, "notes_on_the_results": {"notes": ["Every transition is moved up by 0.56 eV, which makes the least direct gap 2.80 eV, as in HSE06. The band gap in HSE06 is 2.75 eV, and without phonons nothing is absorbed between the two.", "The transition across r²SCAN+rVV10's least direct gap, at the zone-boundary point k = (0.5, 0, 0), is weak: its Kane energy 2|p|²/m is 0.90 eV, as a mean over polarisations. The first transition at that point whose mean Kane energy is 1 eV or more lies 0.25 eV higher. But absorption is strong just above that gap, so the transition across the least direct gap doesn't describe the edge.", "Some polarisation reaches 1 per μm at 2.80 eV, and at 2.91 eV all of them do, a spread of 0.11 eV. The first polarisation lies at 30° from a and the last at 21° from c, 89° apart.", "Up to 10 eV, the mean ε₂, smoothed by 0.1 eV, has 5 peaks, of which the lowest in energy and the most prominent are 5.5 at 3.1 eV, 3.4 at 4.9 eV, 2.6 at 7.1 eV and 3.1 at 8.5 eV.", "Sunlight (AM1.5G) offers 3.6 mA/cm² above the band gap of 2.75 eV, of which a film 500 nm thick on a mirror, with no reflection at its front, absorbs 3.1 by direct transitions. With only the radiative loss of a perfect absorber with that gap, a film's efficiency would be 6.9%.", "Spin–orbit coupling, which is left out, narrows the least direct gap by 0.13 eV, and may move the onsets by as much. The Abbe number would be lower, with the edge so near to blue light.", "The remaining notes are on the crystal's structure and ground state.", "Its volume ends 7% smaller than in the measured structure from which it began. The calculation leaves out thermal and zero-point expansion."]}, "run_times": {"this_property": ["HSE06 single point with band energies (76 atoms, 12 k-points, bands at 7 k-points): 97 s on 32 vCPUs (Intel Xeon).", "r²SCAN+rVV10 single point with independent-particle optics (76 atoms, 24 k-points, 12-point k-mesh for the optics, 325 bands, k·p interpolation between the k-points): 1.7 min on 16 vCPUs (Intel Xeon).", "r²SCAN+rVV10 single point with independent-particle optics (76 atoms, 24 k-points, 1 k-point for the optics, 101 empty bands): 2.1 min on 16 vCPUs (Intel Xeon).", "Together these used 1.9 vCPU-hours."]}}